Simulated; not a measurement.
{"formula": "Rb2NpIr3O12", "space_group": "R-3m", "property": "band gap", "method": {"name": "HSE06, without phonons or spin–orbit coupling", "program": "dft", "known_error": "In our tests HSE06 left no gap in two magnets that are measured to have one of about 1 eV or more."}, "notes": ["The calculation keeps the crystal's symmetry, so it could miss a gap that needs orbitals or charges to order, or atoms to pair.", "Spin–orbit coupling, which is left out, can open a gap in a partly filled 4d or 5d shell.", "The remaining notes are on the crystal's structure and ground state.", "A partly filled 5f shell has several states in r²SCAN, and a calculation can end in one that is up to 0.1 eV per atom above the lowest, with another gap and another ranking of the magnetic orders.", "The ground state's moments on neptunium are the spins alone, without the orbital moments that spin–orbit coupling brings. The real moments on neptunium, and their order, may be quite different, or they may vanish.", "r²SCAN puts the filled 5f levels of neptunium too high and the empty ones too low, which can close a gap, and then makes its magnetic order unreliable.", "Without a U, r²SCAN can turn an insulating oxide or halide with moments into a metal.", "The magnetic orders were compared without spin–orbit coupling, which is strong on Ir, and can change which is lowest.", "r²SCAN can give a metal moments that are too large, or that the real one lacks, and can choose the wrong order."], "caution": "Some of these results are doubtful; see the notes after them.", "structure": {"cell": {"a": 7.148, "c": 18.499}, "sites": [["Rb", "6c", 0, 0, 0.3844], ["Np", "3a", 0, 0, 0], ["Ir", "9d", 0.5, 0, 0.5], ["O", "18h", 0.1309, 0.8691, 0.182], ["O", "18h", 0.1371, 0.8629, 0.9372]], "relaxed_in": "r²SCAN", "starting_structure": "a calculated one from the Alexandria database"}, "values": {"band_gap_eV": 0.0}, "ground_state": {"method": "r²SCAN", "program": "dft", "energy_above_hull_meV_per_atom": 22, "band_gap_eV": 0.0, "band_gap_with_spin_orbit_eV": 0.0, "magnetic_order": "ferrimagnetic", "kind_of_order_is_decided_in_this_method": false}, "notes_on_the_results": {"notes": ["Neither spin has a gap at the Fermi level in HSE06.", "HSE06's state is the lower of two that were found with the d or f orbitals filled differently, by 37 meV per atom.", "The remaining notes are on the crystal's structure and ground state.", "The magnetic order is undecided, since the orders that were compared may have ended in different structures or states.", "In its magnetic order, a distortion strains the crystal by up to 0.3% and shifts atoms by up to 0.04 Å, which is averaged out in the structure that is given.", "Spin–orbit coupling takes the ground state's density of states at the Fermi level from 0.26 to 0.40 per eV per atom."]}, "run_times": {"this_property": ["HSE06 single point with band energies, 3 runs (18 atoms, 60 k-points, bands at 12 k-points, spin-polarised): 10 to 33 min each on 16 vCPUs, summing to 64 min.", "PBEsol+U single point, 11 runs (18 atoms, 2×2×2 k-mesh, spin-polarised): 27 s to 3.6 min each on 4 vCPUs (Intel Xeon), summing to 18 min.", "PBEsol+U search for the lowest filling of the orbitals (18 atoms, 2×2×2 k-mesh, spin-polarised, light settings): 3.6 min on 4 vCPUs (Intel Xeon).", "PBEsol+U single point, with its SCF unconverged (18 atoms, 2×2×2 k-mesh, spin-polarised): 88 s on 4 vCPUs (Intel Xeon).", "HSE06 single point with band energies, with its SCF unconverged, 2 runs (18 atoms, 60 k-points, bands at 12 k-points, spin-polarised): 3.2 to 5.3 min each on 16 vCPUs (Intel Xeon).", "Together these used 21 vCPU-hours."]}}